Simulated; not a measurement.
{"formula": "BaNi2SnSb", "space_group": "P4/nmm", "property": "optical response and colour of a metal", "method": {"name": "r²SCAN", "program": "dft", "known_error": "In our tests on 21 metals, its reflectance near 633 nm missed the measured one by 4 percentage points in the median, but by 19 to 28 in copper, TiN and AuAl₂, and in an earlier test by 38 in VN."}, "notes": ["The spectrum is that of independent particles, without local fields or spin–orbit coupling. The free electrons' damping isn't calculated, but taken as 0.1 eV. The transitions between bands are smeared by 0.1 eV, and their lifetimes, which would smooth peaks and dips, are left out.", "A reflectance is a flat surface's at normal incidence, and the colour is that of its mirror reflection in daylight. They and ε are means over polarisations. The film is free-standing and has that mean ε, and the sunlight is AM1.5G. The sphere is far smaller than the wavelength, and a value for a range is a mean over photon energy. The dip is the lowest clear local minimum from 390 to 750 nm, and its place is only rough.", "The lowest plasmon is taken as the first energy at which ε₁ rises through zero with an ε₂ under 2, or under 5 if that zero is sharp. The strongest peak of energy loss can lie far higher. Over 8 eV ε₁ often grazes zero, so the plasmon can be many eV wide, and another zero could have counted. Its energy hasn't been tested against measurement."], "structure": {"origin_choice": 2, "cell": {"a": 4.547, "c": 10.575}, "sites": [["Ba", "2c", 0.25, 0.25, 0.2423], ["Ni", "2a", 0.75, 0.25, 0], ["Ni", "2c", 0.25, 0.25, 0.6269], ["Sn", "2b", 0.75, 0.25, 0.5], ["Sb", "2c", 0.25, 0.25, 0.8806]], "relaxed_in": "r²SCAN", "starting_structure": "a calculated one from the Open Quantum Materials Database"}, "values": {"unscreened_plasma_energy_of_free_electrons_eV": 4.12, "least_unscreened_plasma_energy_over_polarisations_eV": 3.28, "polarisation_of_plasmon_and_onset": "across c", "lowest_plasmon_eV": 12.22, "interband_onset_eV": null, "reflectance_percent": {"450 nm": 29, "550 nm": 34, "633 nm": 49, "650 nm": 50}, "permittivity_at_633_nm": {"ε1": -3.3, "ε2": 9.1}, "dip_in_reflectance": {"wavelength_nm": 460, "reflectance_percent": 29}, "interband_ε2": {"0.5 eV": 45, "0.75 eV": 33, "1 eV": 24, "1.25 eV": 16, "1.5 eV": 13, "2 eV": 8.3, "3 eV": 8.6, "5 eV": 6.7}, "plasmonic_quality_−ε1/ε2_at_633_nm": 0.36, "colour_CIELAB": {"L*": 67, "a*": 8, "b*": 9, "C*": 13}, "sunlight_absorbed_by_an_opaque_piece_percent": 46, "daylight_through_a_10_nm_film_percent": 49, "width_of_hyperbolic_range_eV": 0.0, "absorption_of_a_small_sphere_in_water_um2_per_um3": {"400 to 700 nm": 22, "700 to 1350 nm": 9.1}, "mean_interband_ε2_from_800_to_2500_nm": 24}, "ground_state": {"method": "r²SCAN", "program": "dft", "energy_above_hull_meV_per_atom": 108, "magnetic_order": "none"}, "notes_on_the_results": {"notes": ["The free electrons' plasma energy is 4.12 eV (4.5 across c and 3.3 along c). The plasmon is given for light polarised across c, where the crystal conducts best. That polarisation's ε₁ first rises through zero at 2.31 eV, but with an ε₂ of 8.8 that is too damped to count as a plasmon. The lowest zero that is sharp, or has little loss, is the plasmon at 12.22 eV.", "Up to 8 eV, the mean ε₂ of the transitions between bands has local peaks of 11 at 3.5 eV and 8.2 at 6.0 eV. For light polarised across c, the ε₂ of the transitions between bands is already over 1 at 0.3 eV, the lowest energy that is looked at, so no onset is given. A clear window, in which it stays under 1 just above the plasmon, is looked for only where the plasmon lies under 5 eV.", "At 633 nm, by axis, ε is −4.1 + 11i across c and −1.7 + 5.1i along c. Depending on the polarisation, it reflects 53% across c and 41% along c, a contrast of 12 points.", "Between 0.5 and 5 eV, a small sphere of it in water absorbs with its most prominent peak at 2.10 eV, where its cross-section for each volume is 27 μm² per μm³ and ε is −0.31 + 4.4i for the polarisation that absorbs most. By 5 eV that cross-section has risen further, to 53. The sphere's plasmon needs ε₁ near −3.5 and a small ε₂.", "From 3.71 eV to 4.43 eV, ε₁ is negative for one polarisation and positive for another, and that is the widest of several such stretches. But to count as hyperbolic it has to be larger in size than ε₂ in both, and no such range is 0.05 eV wide. Within that stretch it comes nearest at 4.16 eV, where ε is −0.81 + 8.1i across c and 0.83 + 8.1i along c."]}, "run_times": {"this_property": ["r²SCAN single point with independent-particle optics (10 atoms, 256 k-points, 128-point k-mesh for the optics, 170 bands, k·p interpolation between the k-points): 1.9 min on 4 vCPUs (AMD EPYC)."]}}